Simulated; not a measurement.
{"formula": "CaSb10O10S6", "space_group": "C2/c", "property": "Mössbauer parameters", "of": {"nucleus": "121Sb"}, "method": {"name": "r²SCAN", "program": "dft", "known_error": "In our tests its isomer shifts missed 16 measured ones by 0.5 mm/s on average, and its quadrupole couplings missed 83 measured ones of various elements, three of them Sb's, by 10% in the median."}, "notes": ["The parameters are for atoms at rest. Velocities are for the γ ray of 37.13 keV. The coupling is eQVzz, for the ground level's tabulated quadrupole moment Q of −543 mb (Stone, IAEA, INDC(NDS)-0833, 2021). A site's number counts its element's sites in the structure's order.", "The isomer shift is against InSb, from the density at the nucleus by a straight line that is fitted to the measured shifts of 16 sites. In our tests that line put InSb itself at +0.47 mm/s, and not at zero. How well it ranks similar crystals hasn't been tested.", "Spin–orbit coupling is left out, which can move the gradients at and beside Sb. In our tests it moved some heavy elements' by next to nothing, and Bi's in Bi₂Se₃ by over half.", "The remaining notes are on the crystal's structure and ground state.", "A crystal with this formula and space group has been made, but this one began from another, predicted structure, and needn't have the same arrangement of atoms.", "The gap in r²SCAN is typically 20 to 30% too narrow, by our tests."], "values": {"sites": {"Sb1": {"isomer_shift_mm_per_s": -3.19, "quadrupole_coupling_mm_per_s": 17.55, "Vzz_1e21_V_per_m2": -40.0, "asymmetry": 0.43, "Vzz_axis": "at 57° to its shortest bond (to O)"}, "Sb2": {"isomer_shift_mm_per_s": -3.31, "quadrupole_coupling_mm_per_s": 17.53, "Vzz_1e21_V_per_m2": -40.0, "asymmetry": 0.08, "Vzz_axis": "at 42° to its shortest bond (to O)"}, "Sb3": {"isomer_shift_mm_per_s": -4.44, "quadrupole_coupling_mm_per_s": 16.01, "Vzz_1e21_V_per_m2": -36.5, "asymmetry": 0.24, "Vzz_axis": "at 40° to its shortest bond (to O)"}, "Sb4": {"isomer_shift_mm_per_s": -4.61, "quadrupole_coupling_mm_per_s": 13.44, "Vzz_1e21_V_per_m2": -30.6, "asymmetry": 0.52, "Vzz_axis": "at 70° to its shortest bond (to O)"}, "Sb5": {"isomer_shift_mm_per_s": -4.83, "quadrupole_coupling_mm_per_s": 10.46, "Vzz_1e21_V_per_m2": -23.9, "asymmetry": 0.45, "Vzz_axis": "at 45° to its shortest bond (to S)"}}, "mean_isomer_shift_mm_per_s": -4.08}, "structure": {"cell": {"a": 26.199, "b": 5.672, "c": 17.343, "beta": 119.65}, "sites": [["Ca", "4e", 0, 0.0353, 0.25], ["Sb", "8f", 0.0557, 0.0708, 0.0893], ["Sb", "8f", 0.0552, 0.487, 0.413], ["Sb", "8f", 0.0937, 0.4047, 0.7484], ["Sb", "8f", 0.1713, 0.0996, 0.4554], ["Sb", "8f", 0.2383, 0.3749, 0.1574], ["O", "8f", 0.0253, 0.3646, 0.1752], ["O", "8f", 0.0284, 0.1621, 0.4866], ["O", "8f", 0.04, 0.1562, 0.6616], ["O", "8f", 0.0612, 0.3021, 0.8236], ["O", "8f", 0.0855, 0.2217, 0.374], ["S", "8f", 0.1659, 0.0386, 0.3096], ["S", "8f", 0.1961, 0.2557, 0.6732], ["S", "8f", 0.2043, 0.4931, 0.9771]], "relaxed_in": "r²SCAN", "starting_structure": "a calculated one from the Alexandria database"}, "ground_state": {"method": "r²SCAN", "program": "dft", "energy_above_hull_meV_per_atom": 0, "magnetic_order": "none"}, "notes_on_the_results": {"notes": ["By Löwdin's projections, Sb1's valence shell holds 1.69 s and 1.94 p electrons, of which the p orbital along the axis of Vzz holds 0.89 electrons, and the two across it 0.53 each on average; Sb2's valence shell holds 1.67 s and 1.93 p electrons, of which the p orbital along the axis of Vzz holds 0.88 electrons, and the two across it 0.52 each on average; Sb3's valence shell holds 1.73 s and 1.92 p electrons, of which the p orbital along the axis of Vzz holds 0.83 electrons, and the two across it 0.55 each on average. These counts move charge from anions to cations, so they compare only between sites with like neighbours, and to about 0.03 electron. In our tests such counts followed large changes of a gradient, but not always those of about 10%. In a few test crystals an s electron was worth about −19 mm/s of shift, and a p electron +1."]}, "run_times": {"this_property": ["r²SCAN single point with electric field gradients (54 atoms, 40 k-points): 53 s on 16 vCPUs (Intel Xeon).", "r²SCAN single point (54 atoms, 40 k-points): 58 s on 16 vCPUs (Intel Xeon).", "Together these used 30 vCPU-minutes."]}}